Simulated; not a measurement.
{"film": "amorphous In–Sn oxide (In:Sn = 9:1)", "defect": "a proton", "series": "Protons in whole cells of amorphous oxides, from film to film", "method": "Plane-wave PAW DFT in our DFT code, at the one k-point (¼, ¼, ¼) and at the film's own fixed lattice. r²SCAN found the structures, with the middle of a smooth cutoff at 330 eV in the searches and then at 540 eV. HSE06, DD-PBE0 and HISS are single points at those structures, at 510 eV. DD-PBE0 has 1/ε∞ = 0.242 of exact exchange, by the film's calculated ε∞, and HISS is a double range-separated hybrid. An even number of electrons was relaxed without spin, and then tested for a lower magnetic state in r²SCAN, but not in the hybrids. \"HSE06, relaxed\" has each structure converged again in HSE06. The search alone was at the k-point (½, ½, ½). A site is named by the metals about its O in the perfect film. The proton was relaxed from three starts on every O, and from more on the lower ones, with no anneal of the film. The hydride was relaxed in holes throughout the cell, and again about the lowest. A minimum or a hop wasn't kept if its atoms that move over 0.5 Å are 20 or more, and form a chain across the cell, and so join their own images. A glass can relax for good when it's disturbed. So at low or limiting minima the defect was undone and the film relaxed, and any gain of over 0.05 eV was added back there, and at each minimum that is nearer to that film than to the first. That test can miss a gain, so a low site may still owe some of its depth to one. It can also find a gain that a form hadn't taken, which puts that form too high. At −1, H was also searched throughout the cell as a hydroxyl beside two electrons that metals trap, mostly by drawing two metals together as the O between them made way, or by making room for a lone pair on any Sn, Sb or Ge. That search was at (¼, ¼, ¼), and passed over any form whose undoing left the glass itself lower. Each such form has its own correction for images. It had no hops, so how fast it arises is unknown. Hops between those minima were then tried in rounds, the likeliest to carry the flow first, by nudged elastic bands or from guessed saddles, and each saddle was converged and relaxed down both sides. It gets the lesser of their gains, and lies no lower than either. A converged elastic band also joins its own ends, at its top, and a low one that failed to was run longer, with twice the images. A band can step over a narrow saddle or a gain, or pass through a minimum or a hop that spans the cell, and so may join its ends too low. The search paired only minima whose O lie within 3.5 Å in the perfect film, and tried at most two hops between two O. But the film can shift two O together, so a last stage also allowed pairs whose O lie further apart, and any hop that was guessed to be low. It tried those that were likely to lower the way across, in up to six rounds. The long-range barrier is the top of the lowest way that was found from a site to its own periodic image, over the cell's lowest site, without the zero-point energy. The diffusivity D is that of one defect in equilibrium on the whole periodic network, as the mean of three axes. The search aims at the lowest way in any direction, so D is often that of one channel, which repeats from cell to cell. Rates are from harmonic transition-state theory with quantum modes and no thermal expansion, times Skodje and Truhlar's tunnelling factor for a parabolic barrier. A prefactor is one saddle's rate divided by exp(−barrier/kT), so it includes the zero-point energy, which the barrier leaves out. Every method's rate has r²SCAN's prefactor, in which any other mode within 15 cm⁻¹ of zero counts as 15. The modes are the whole cell's, at the search's settings. A site's share of the time includes its vibrations' free energy, and a rate from the lowest site counts only for that site's share. Only the sites and saddles that matter most were converged at 540 eV, and have their own hybrids and modes. The rest keep the search's energies, moved as those moved on average, though a hybrid can reorder them by a few tenths of an eV. A step's free energy is never taken as lower than that of either end. Where unconverged minima more than halved D in that way, the weightiest were converged too. A missed hop would make D too low, and a missed deeper site too high. A real film also has rarer and deeper sites than one cell, and other defects that trap, so fewer defects should move more slowly there. A formation energy has the Fermi level at the same method's conduction edge, with the atoms at rest, counts O from ½O₂ and H from ½H₂, and has Kumagai and Oba's correction for a charge's images, as the mean over the cell's converged structures at that charge. The level is the Fermi level at which the lowest forms that were found at the two charges tie, wherever they lie in the cell. It's counted from that edge, so one in the gap is negative. D at the edge is for the Fermi level at the conduction edge, if the proton freely becomes the cell's lowest hydride or, where that was searched, its lowest hydroxyl beside two trapped electrons, which are assumed not to move. It counts H's own three modes in each. A hydride can in fact hop, which may raise it by several decades where the (+1/−1) level is in the gap, while a lower form at −1 would lower it. A metal counts as bonded to O and to H within 2.65 and 2.45 Å for In and 2.6 and 2.35 Å for Sn. A bond to O is broken or made if it passes that by 0.15 Å on both sides.", "film's_making": "The film is modelled by 6 cubic and periodic cells of 153 atoms, with no surface and no hydrogen of their own. They're fully oxidised (In at +3, Sn at +4), so no cation dopes them, and they have no carriers. A learned potential cooled each from a melt, at 30 K/ps from 1,900 to 700 K, at no pressure. Its cations began mixed at random, and cells so small can't show whether they would separate. 6 more of this film's cells were dropped for beginning to crystallise. r²SCAN relaxed the cells to zero pressure, though a cube keeps a shear stress, mostly of 1 to 2 GPa, and aged them: it put a vacancy (neutral, and +2) or a proton at each O, or a hydride beside each metal atom, relaxed, undid that and relaxed again, and kept forms that were over 0.04 eV lower with no O–O or metal–metal bond. A wider search can still find lower ones. A sputtered or ALD film isn't made so, and its structure may differ.", "known_errors": "The following tests are of the same methods in amorphous In–Ga–Zn oxides, and not in this film. In six cells of different compositions, r²SCAN's search went on with more starts at every O and about 70% more hops, but within its limits on which minima it pairs. That moved the barrier by at most 0.04 eV (3%), and D at 300 °C by at most 0.4 of a decade. An anneal by a learned potential, of 32 ps at up to 900 K, then led to a deeper site in two, by 0.12 and 0.18 eV (9 and 15% of the barrier, and about a decade in D), or in all six, by up to 0.5, if changes that span the cell count. In 14 cells the lowest site and the two weightiest saddles were converged again in a cell eight times as large, in r²SCAN at the lower cutoff and with no new search. The heights of 27 saddles moved by 0.12 eV (root mean square; 9% of the mean barrier), and by up to 0.3, while 1 didn't converge. None of those cells was of lowered density. Some of a site's depth in a hybrid may be a gain of the film's that r²SCAN lacks. The remaining tests were of single hops in such films. At the full cutoff and with opposite finite differences, 12 hops' r²SCAN prefactors moved by 0.08 of a decade (root mean square; 20%), but the harmonic approximation itself wasn't tested. At the same structures, 31 r²SCAN barriers differed in VASP by 0.05 eV (root mean square; 6%). Against the RPA at the same structures, 36 barriers of defects with H were on average 12% lower in r²SCAN, and 7 to 8% in HSE06 and DD-PBE0, while HISS's scattered by 12%. For 24 of bare vacancies, the root mean square difference was 5% in HSE06 and DD-PBE0, 10% in r²SCAN and 14% in HISS.", "lab_check": "Nothing that this method gives for defects in this film has been checked against measurements. Against six measured amorphous oxides with Sn or Mg, HSE06's gaps were on average 31% too narrow, and HISS's and DD-PBE0's 12 and 15% off (root mean squares). What follows is of the same method in oxides of In, Ga and Zn alone. For H⁺ in crystalline In₂O₃, HSE06's diffusivity at 450 °C was 6 times the measured one, within our bar of 30 times, but its activation energy was 44% (0.21 eV) too high, which misses our bar of 25%. In amorphous InGaZnO₄, HSE06's diffusivity (a geometric mean of eight cells) was off from four measured ones by a factor of 12 (from the logarithms' root mean square), within the bar of 30, being about 12 times too low at 100 °C and 19 times too high at 400. Its activation energy was 54% (0.44 eV) over the slope through those four, which misses the bar of 25%, and the other methods' were 46 to 68% over. The search was widened after the first comparison, in which HSE06 had a factor of 14 and 61%. The four are from one study, by way of a later paper's figure, of films rich in H whose ratio we took to be 1:1:1, and don't lie on one line: deuterium's slope up to 200 °C is 0.89 eV, and H's from 300 °C is 1.29. In crystalline ZnO, where we set no bar as measured slopes disagree, HSE06's diffusivity at 300 °C was about 85 times two measured ones, which traps may lower. Models of films' anneals and transistors' drift that were built on like calculations have missed their tests against measurements.", "cell": {"name": "cell 5", "atoms": "In54 Sn6 O93", "side_Å": 12.55, "film's_density_g/cm³": 6.94, "defects_per_cm³": "5e+20"}, "search": "420 relaxations and 360 tried hops gave 255 minima and 294 saddles that were kept. Of those, 7 sites and 8 tops were converged at 540 eV and kept, which in r²SCAN at 300 °C have 96% of the defect's time and 81% of the resistance. The main ones are given.", "lowest_sites": [{"site": "O 120 (In4)", "hydrogen": [{"nearest_O_Å": 0.991, "next_O_Å": 1.77, "between_those_O_Å": 2.72, "nearest_O's_metals": "In at 2.23 Å (6 O), In at 2.27 Å (6 O), In at 2.39 Å (6 O)", "Bader_charge_e": 0.62}], "film's_change": {"furthest_move": "In by 1.73 Å", "move_over_0.5_Å": "2 In and 3 O", "bonds_broken": "7 In–O", "bonds_made": "7 In–O"}, "over_the_lowest_eV": {"r²SCAN": 0.0, "HSE06": 0.03, "DD-PBE0": 0.03, "HISS": 0.11, "HSE06, relaxed": 0.03}, "share_of_the_defect's_time_in_r²SCAN": {"100 °C": "63%", "400 °C": "31%"}}, {"site": "O 113 (In3)", "hydrogen": [{"nearest_O_Å": 0.971, "next_O_Å": 2.3, "between_those_O_Å": 3.24, "nearest_O's_metals": "In at 2.26 Å (6 O), In at 2.37 Å (6 O), In at 2.56 Å (6 O)", "Bader_charge_e": 0.55}], "film's_change": {"furthest_move": "In by 0.22 Å"}, "over_the_lowest_eV": {"r²SCAN": 0.0, "HSE06": 0.0, "DD-PBE0": 0.0, "HISS": 0.0, "HSE06, relaxed": 0.0}, "share_of_the_defect's_time_in_r²SCAN": {"100 °C": "14%", "400 °C": "10%"}}, {"site": "O 120 (In4)", "hydrogen": [{"nearest_O_Å": 0.994, "next_O_Å": 1.7, "between_those_O_Å": 2.65, "nearest_O's_metals": "In at 2.21 Å (6 O), In at 2.28 Å (6 O), In at 2.36 Å (6 O)", "Bader_charge_e": 0.62}], "film's_change": {"furthest_move": "In by 1.62 Å", "move_over_0.5_Å": "2 In and 1 O", "bonds_broken": "4 In–O", "bonds_made": "5 In–O"}, "over_the_lowest_eV": {"r²SCAN": 0.12, "HSE06": 0.2, "DD-PBE0": 0.2, "HISS": 0.35, "HSE06, relaxed": 0.19}, "share_of_the_defect's_time_in_r²SCAN": {"100 °C": "20%", "400 °C": "44%"}}], "lowest_way_across_in_r²SCAN": {"steps": 11, "sites": "O 103 (In4), O 70 (In3), O 73 (In3), O 112 (In3), O 113 (In3), O 125 (In4), O 101 (In3), O 103 (In4)"}, "limiting_steps": [{"step": "the proton turns on its O", "top": "a saddle", "sites": ["In3"], "H_moves_Å": 1.45, "film's_change": {"furthest_move": "In by 1.06 Å", "move_over_0.5_Å": "1 In and 1 O", "bonds_broken": "3 In–O", "bonds_made": "2 In–O"}, "hydrogen": [{"nearest_O_Å": 1.032, "next_O_Å": 1.5, "between_those_O_Å": 2.49, "nearest_O's_metals": "In at 2.08 Å (5 O), In at 2.13 Å (5 O), In at 2.51 Å (7 O)", "Bader_charge_e": 0.6}], "atoms_within_3.5_Å_of_the_moving_H_xyz": "H 0.00 0.00 0.00; O -0.23 -0.43 -0.91; O 0.09 1.02 1.10; In 1.35 0.82 -1.62; In -2.05 1.02 0.04; In -0.03 -0.61 2.40; O 1.04 -2.03 1.13; In 0.55 -2.35 -0.82; O -2.08 -0.57 1.50; O -0.87 2.09 -1.35; O 3.03 -0.31 -0.84; In 1.28 2.54 1.87", "imaginary_wavenumber_cm⁻¹": 58, "over_the_lowest_site_eV": {"r²SCAN": 1.19, "HSE06": 1.16, "DD-PBE0": 1.16, "HISS": 1.21, "HSE06, relaxed": 1.15}, "prefactor_from_r²SCAN's_lowest_site_THz": {"100 °C": 2.3, "200 °C": 2.3, "300 °C": 2.2, "400 °C": 2.2}, "share_of_the_network's_resistance_in_r²SCAN": {"100 °C": "43%", "400 °C": "19%"}}, {"step": "the proton moves to another O, with its O–H bond whole at the top", "top": "a saddle", "sites": ["In3", "In4"], "H_moves_Å": 2.43, "film's_change": {"furthest_move": "O by 0.69 Å", "move_over_0.5_Å": "1 O", "bonds_made": "2 In–O"}, "hydrogen": [{"nearest_O_Å": 0.987, "next_O_Å": 1.8, "between_those_O_Å": 2.68, "nearest_O's_metals": "In at 2.13 Å (5 O), In at 2.17 Å (5 O), In at 2.52 Å (6 O)", "Bader_charge_e": 0.59}], "atoms_within_3.5_Å_of_the_moving_H_xyz": "H 0.00 0.00 0.00; O -0.87 -0.45 0.10; O 1.78 -0.15 0.25; In -0.55 -1.49 -1.73; In 0.76 1.46 1.68; In -0.59 -1.75 1.82; O 0.65 0.06 -2.68; O -1.02 1.99 -1.76; O 0.36 -0.23 2.92; O 1.58 2.50 0.08; O -2.23 1.76 1.07; In 1.04 2.18 -2.09; In -3.31 0.03 0.55; O 0.91 -3.06 1.03; In 2.79 -1.93 0.53; O 1.19 -2.62 -1.96; O -1.71 -2.97 -0.74", "imaginary_wavenumber_cm⁻¹": 248, "over_the_lowest_site_eV": {"r²SCAN": 1.18, "HSE06": 1.07, "DD-PBE0": 1.08, "HISS": 1.02, "HSE06, relaxed": 1.07}, "prefactor_from_r²SCAN's_lowest_site_THz": {"100 °C": 1.1, "200 °C": 1.4, "300 °C": 1.5, "400 °C": 1.7}, "share_of_the_network's_resistance_in_r²SCAN": {"100 °C": "40%", "400 °C": "29%"}, "sets_the_barrier_in": ["r²SCAN", "DD-PBE0"]}, {"step": "the proton turns on its O", "top": "a saddle", "sites": ["In4"], "H_moves_Å": 1.96, "film's_change": {"furthest_move": "O by 0.61 Å", "move_over_0.5_Å": "1 O", "bonds_broken": "1 In–O"}, "hydrogen": [{"nearest_O_Å": 0.975, "next_O_Å": 2.15, "between_those_O_Å": 2.88, "nearest_O's_metals": "In at 2.22 Å (6 O), In at 2.34 Å (6 O), In at 2.35 Å (6 O)", "Bader_charge_e": 0.57}], "atoms_within_3.5_Å_of_the_moving_H_xyz": "H 0.00 0.00 0.00; O 0.65 -0.72 0.14; O -1.18 1.09 1.42; O 1.07 1.88 -0.64; In 0.58 0.14 2.19; In 0.14 -1.08 -2.11; O -1.78 -0.72 -1.47; In 2.66 0.40 -0.36; In -2.86 0.24 0.31; In -0.76 2.81 0.30; O 2.14 -0.58 -2.26; O 2.61 0.76 1.76; O -0.20 -2.98 -1.31; O -2.49 2.04 -0.94; O -2.74 -1.65 1.34", "imaginary_wavenumber_cm⁻¹": 136, "over_the_lowest_site_eV": {"r²SCAN": 1.11, "HSE06": 1.07, "DD-PBE0": 1.08, "HISS": 1.09, "HSE06, relaxed": 1.07}, "prefactor_from_r²SCAN's_lowest_site_THz": {"100 °C": 0.99, "200 °C": 1.2, "300 °C": 1.3, "400 °C": 1.4}, "share_of_the_network's_resistance_in_r²SCAN": {"100 °C": "9%", "400 °C": "9%"}}, {"step": "the proton moves to another O, with its O–H bond whole at the top", "top": "a saddle", "sites": ["In3", "In4"], "H_moves_Å": 3.6, "film's_change": {"furthest_move": "O by 0.50 Å"}, "hydrogen": [{"nearest_O_Å": 0.97, "next_O_Å": 2.01, "between_those_O_Å": 2.77, "nearest_O's_metals": "In at 2.24 Å (6 O), In at 2.28 Å (6 O), In at 2.53 Å (6 O)", "Bader_charge_e": 0.57}], "atoms_within_3.5_Å_of_the_moving_H_xyz": "H 0.00 0.00 0.00; O -0.22 0.94 -0.09; O -1.10 -1.63 0.45; In -1.57 -0.61 -1.54; In 1.86 1.30 0.77; O 1.50 -0.49 1.96; O 0.25 -1.60 -1.94; In -0.53 -0.79 2.49; O 2.71 -0.20 -0.52; In -0.22 2.60 -1.60; O -2.16 0.72 2.15; In 2.11 -0.41 -2.46; In -0.11 -3.25 -0.46; O 1.06 1.29 -2.89; O -1.76 1.21 -2.60; O 0.46 2.11 2.60; In -1.36 2.65 1.74; O 1.86 2.86 -0.64", "imaginary_wavenumber_cm⁻¹": 224, "over_the_lowest_site_eV": {"r²SCAN": 1.07, "HSE06": 1.07, "DD-PBE0": 1.07, "HISS": 1.09, "HSE06, relaxed": 1.08}, "prefactor_from_r²SCAN's_lowest_site_THz": {"100 °C": 7.5, "200 °C": 8.2, "300 °C": 8.7, "400 °C": 9.2}, "share_of_the_network's_resistance_in_r²SCAN": {"100 °C": "1%", "400 °C": "1%"}, "sets_the_barrier_in": ["HSE06", "HISS", "HSE06, relaxed"]}], "long-range_barrier_eV": {"r²SCAN": 1.18, "HSE06": 1.07, "DD-PBE0": 1.08, "HISS": 1.09, "HSE06, relaxed": 1.08}, "its_range_across_methods": {"eV": 0.11, "percent_of_their_mean": 10}, "that_barrier_plus_the_lowest_site's_formation_energy_eV": {"r²SCAN": -0.39, "HSE06": -0.39, "DD-PBE0": -0.12, "HISS": -0.03, "HSE06, relaxed": -0.35}, "level_(+1/−1)_between_the_lowest_forms,_with_H⁻_alone_at_−1,_from_the_conduction_edge_eV": {"r²SCAN": 1.66, "HSE06": 1.54, "DD-PBE0": 1.27, "HISS": 1.14, "HSE06, relaxed": 1.5}, "that_level_with_the_lower_of_H⁻_and_a_hydroxyl_beside_two_trapped_electrons_eV": {"r²SCAN": 1.37, "HSE06": 1.23, "DD-PBE0": 0.96, "HISS": 0.91, "HSE06, relaxed": 1.19}, "methods_agree_on_that_one's_sign": true, "note_on_it": "In r²SCAN it rests on a shallow trap, whose electrons the band may take in a larger cell.", "diffusivity": {"100 °C": {"log10_of_D_in_cm²/s": {"r²SCAN": -18.0, "HSE06": -16.5, "DD-PBE0": -16.7, "HISS": -16.0, "HSE06, relaxed": -16.6}, "range_in_decades": 2.0, "log10_of_D_at_the_edge": "the same", "proton's_over_deuteron's_in_r²SCAN": 1.2}, "200 °C": {"log10_of_D_in_cm²/s": {"r²SCAN": -14.7, "HSE06": -13.5, "DD-PBE0": -13.6, "HISS": -13.1, "HSE06, relaxed": -13.6}, "range_in_decades": 1.6, "log10_of_D_at_the_edge": "the same", "proton's_over_deuteron's_in_r²SCAN": 1.2}, "300 °C": {"log10_of_D_in_cm²/s": {"r²SCAN": -12.6, "HSE06": -11.6, "DD-PBE0": -11.7, "HISS": -11.3, "HSE06, relaxed": -11.7}, "range_in_decades": 1.3, "log10_of_D_at_the_edge": "the same", "proton's_over_deuteron's_in_r²SCAN": 1.3}, "400 °C": {"log10_of_D_in_cm²/s": {"r²SCAN": -11.1, "HSE06": -10.3, "DD-PBE0": -10.4, "HISS": -10.0, "HSE06, relaxed": -10.4}, "range_in_decades": 1.1, "log10_of_D_at_the_edge": "the same", "proton's_over_deuteron's_in_r²SCAN": 1.3}}, "Arrhenius_fit_of_D": {"activation_energy_eV": {"r²SCAN": 1.15, "HSE06": 1.03, "DD-PBE0": 1.04, "HISS": 0.99, "HSE06, relaxed": 1.03}, "log10_of_D0_in_cm²/s": {"r²SCAN": -2.4, "HSE06": -2.6, "DD-PBE0": -2.6, "HISS": -2.6, "HSE06, relaxed": -2.6}}, "notes": ["The defect was undone at 52 minima of charge +1, and the film gained under 0.05 eV at each."], "run_times": ["rough r²SCAN relaxations of a search, in our DFT code, 58 runs (153 atoms): 30 to 182 s each on 4 vCPUs (AMD EPYC, Intel Xeon).", "rough r²SCAN searches for saddles, from guesses or nudged elastic bands, with their descents, in our DFT code, 360 runs (154 atoms): 93 to 2,896 s each on 4 vCPUs (AMD EPYC, Intel Xeon).", "r²SCAN relaxation and single point, in our DFT code, 7 runs (154 atoms): 216 to 817 s each on 8 vCPUs (AMD EPYC, Intel Xeon).", "single points in HSE06, DD-PBE0, HISS, with the search for lower states, in our DFT code, 15 runs (154 atoms): 36 to 75 s each on one H100.", "HSE06 relaxation and single point, in our DFT code, 7 runs (154 atoms): 22 to 32 s each on one H100.", "the whole cell's rough r²SCAN force constants, by finite differences, in our DFT code, 15 runs (154 atoms): 108 to 169 s each on one H100.", "r²SCAN saddle search and single point, in our DFT code, 8 runs (154 atoms): 189 to 669 s each on 8 vCPUs (AMD EPYC, Intel Xeon).", "HSE06 saddle search and single point, in our DFT code, 8 runs (154 atoms): 28 to 44 s each on one H100.", "the molecule H₂ in each method, in our DFT code (2 atoms): 97 s on 8 vCPUs (AMD EPYC)."]}